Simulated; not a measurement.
{"formula": "Ru4RhPt4", "space_group": "I4/mmm", "property": "orbital make-up of the electronic states", "method": {"name": "r²SCAN, with Löwdin's projections of the states", "program": "our DFT code", "known_error": "In our tests on 61 crystals, our DFT code and VASP agreed within 0.05 eV on a centre and 1 point on a share nine times in ten, but another choice of orbitals often changes a share by 10 to 60% of itself, and typically moves a centre by 0.1 eV, or by 0.3 for an early metal's d and 0.7 for a metal's p."}, "notes": ["Our DFT code projects the states on free atoms' orbitals, made orthogonal by Löwdin's method, and our own script averages over energy, so counts and shares are approximate.", "A shell's centre is the mean energy of the middle 80% of its filled states, over all its element's atoms, and its marks are the means around their 10% and 90% points. Its count includes its share of the bonds, so a formally empty shell has one too.", "Energies are from the Fermi level, and states are counted down to −12 eV. A shell may have gaps between its marks, so its centre is a mean and needn't be a level. Weight in a distant band can pull a mark far out, and the centre too.", "Densities of states are of both spins, and are converged to about 5%, except beside narrow peaks and in dips. Those at the Fermi level are averaged over about 0.1 eV, so beside a steep edge they take in its tail.", "The rest of the states lies in shells that aren't named, such as most elements' outer s, or in no orbital, as between the atoms. Most metals' empty p shells aren't projected on, so their neighbours' counts and shares take in part of that weight.", "These states are calculated without spin–orbit coupling, which would split Pt 5d."], "values": {"filled_shells": {"Ru 4d": {"electrons_per_atom": 7.1, "centre_eV": -3.3, "lower_mark_eV": -6.2, "upper_mark_eV": -0.7}, "Rh 4d": {"electrons_per_atom": 8.2, "centre_eV": -2.85, "lower_mark_eV": -5.9, "upper_mark_eV": -0.8}, "Pt 5d": {"electrons_per_atom": 8.8, "centre_eV": -4.13, "lower_mark_eV": -6.4, "upper_mark_eV": -1.4}}, "states_at_the_fermi_level_per_eV_per_atom": 0.92, "mean_states_per_eV_per_atom_in_ranges_from_the_fermi_level": {"−1.5 to 0 eV": 0.96, "−0.3 to 0 eV": 0.82, "0 to 0.3 eV": 1.19, "0 to 1.5 eV": 1.09}, "shares_at_the_fermi_level_percent": {"Ru 4d": 56, "Pt 5d": 25, "Rh 4d": 13, "the rest": 7}, "states_at_the_fermi_level_per_eV_per_atom_of_its_element": {"Ru 4d": 1.16, "Rh 4d": 1.05, "Pt 5d": 0.51}}, "structure": {"cell": {"a": 8.196, "c": 3.834}, "sites": [["Ru", "8i", 0.3452, 0, 0], ["Rh", "2a", 0, 0, 0], ["Pt", "8h", 0.3321, 0.3321, 0]], "relaxed_in": "r²SCAN", "starting_structure": "a calculated one from the Alexandria database"}, "ground_state": {"method": "r²SCAN", "program": "our DFT code", "energy_above_hull_meV_per_atom": 11, "magnetic_order": "none"}, "notes_on_the_results": {"notes": ["Within 1.5 eV of the Fermi level the density of states, per eV and atom and averaged over about 0.1 eV, is highest (1.70) at +0.50 eV. It stays above half of that from −0.13 to +1.08 eV. Within 1.5 eV of the Fermi level it is lowest (0.37) at the upper end of that range."]}, "run_times": {"this_property": ["Our DFT code, r²SCAN single point with density of states (9 atoms, 10×10×10 k-mesh, 19×19×19 k-mesh for the density of states): 29 s on 16 vCPUs (AMD EPYC)."]}}